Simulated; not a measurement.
{"formula": "Fe2C2N3H3F5", "space_group": "C2/c", "property": "Bader charges", "method": {"name": "r²SCAN, with Bader's analysis of the density", "program": "our DFT code", "known_error": "In our tests on over 100 crystals, our DFT code's and VASP's mean charges of an element differed by 0.01 e in the median, and by about 0.3 e at most, in perchlorates, where our DFT code's match a calculation with all the electrons."}, "notes": ["Sites are numbered by element in the order of the structure's list, and are given only where an element's atoms differ by 0.05 e or more.", "A Bader charge is not an oxidation state: in a salt it's usually smaller, and in an alloy it also counts how the atoms share the space.", "Our own script averages the atoms' charges, and gives any maximum of the density on a bond between two like atoms of a non-metal or metalloid to those atoms.", "Electrons between the atoms, as in an electride, count as an atom's unless the density has a maximum there.", "The remaining notes are on the crystal's structure and ground state.", "Without a U, r²SCAN can turn an insulating oxide or halide with moments into a metal.", "r²SCAN can give a metal moments that are too large, or that the real one lacks, and can choose the wrong order."], "structure": {"cell": {"a": 11.699, "b": 9.462, "c": 7.479, "beta": 129.09}, "sites": [["Fe", "4a", 0, 0, 0], ["Fe", "4c", 0.25, 0.25, 0], ["C", "8f", 0.1177, 0.4552, 0.3818], ["N", "4e", 0, 0.3695, 0.25], ["N", "8f", 0.0755, 0.4122, 0.8345], ["H", "4e", 0, 0.2613, 0.25], ["H", "8f", 0.2294, 0.4193, 0.5071], ["F", "4e", 0, 0.076, 0.25], ["F", "8f", 0.1503, 0.139, 0.7091], ["F", "8f", 0.1522, 0.1386, 0.0878]], "relaxed_in": "r²SCAN", "starting_structure": "a measured one from the Crystallography Open Database"}, "values": {"mean_charges_e": {"Fe": 1.85, "C": 1.12, "N": -1.01, "H": 0.31, "F": -0.77}, "charges_of_unlike_sites_e": {"Fe1": 1.92, "Fe2": 1.78, "N1": -1.37, "N2": -0.83, "H1": 0.55, "H2": 0.19}, "mean_basin_volumes_Å3": {"Fe": 8.2, "C": 8.4, "N": 13.8, "H": 4.1, "F": 14.5}}, "ground_state": {"method": "r²SCAN", "program": "our DFT code", "energy_above_hull_meV_per_atom": 98, "magnetic_order": "antiferromagnetic"}, "notes_on_the_results": {"notes": ["The remaining notes are on the crystal's structure and ground state.", "The crystal's relaxation began in space group Imma with 30 atoms in the primitive cell, and didn't keep that symmetry.", "The ground state's Fermi level lies about 0.3 eV above a gap of about 1.5 eV, with 2 electrons between them for every 30 atoms."]}, "run_times": {"this_property": ["Our DFT code, r²SCAN single point with Bader charges (30 atoms, 360 k-points, spin-polarised): 3.5 min on 16 vCPUs (AMD EPYC)."]}}